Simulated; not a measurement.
{"formula": "Mg2RhPd", "space_group": "P4/mmm", "property": "electric field gradients and quadrupole couplings", "method": {"name": "r²SCAN", "program": "our DFT code", "known_error": "In our tests on 74 crystals, 83 quadrupole couplings of various elements lay typically 10% from the measured ones, and within 25% four times in five, though small ones can be far off."}, "notes": ["The gradients are for atoms at rest. Vzz is the tensor's principal value of largest size. A coupling is the size of eQVzz/h, for the isotope's tabulated quadrupole moment Q (Stone, IAEA, INDC(NDS)-0833, 2021).", "The gradient at Pd is what is left of large parts that cancel. In our repeats of gradients over 0.3 × 10²¹ V/m² that passed our other checks, our DFT code's and VASP's sizes differed by over a quarter at 3 of 36 sites of Pd and 12 of 55 of Pt."], "caution": "Some of these results are doubtful; see the notes after them.", "values": {"sites": {"Mg": {"Vzz_1e21_V_per_m2": 0.15, "asymmetry": 0.0, "Vzz_axis": "along c", "isotope": "25Mg", "quadrupole_coupling_size_MHz": 0.73, "highest_NQR_line_MHz": 0.219}, "Rh": {"Vzz_1e21_V_per_m2": 1.75, "asymmetry": 0.0}, "Pd": {"Vzz_1e21_V_per_m2": -3.61, "asymmetry": 0.0, "isotope": "105Pd", "quadrupole_coupling_size_MHz": 57.6, "highest_NQR_line_MHz": 17.3}}}, "structure": {"cell": {"a": 3.124, "c": 6.211}, "sites": [["Mg", "2g", 0, 0, 0.2406], ["Rh", "1c", 0.5, 0.5, 0], ["Pd", "1d", 0.5, 0.5, 0.5]], "relaxed_in": "r²SCAN", "starting_structure": "a calculated one from the Open Quantum Materials Database"}, "ground_state": {"method": "r²SCAN", "program": "our DFT code", "energy_above_hull_meV_per_atom": 0, "magnetic_order": "none"}, "notes_on_the_results": {"notes": ["At Rh and Pd, a coarser mesh of k-points may change the gradient by up to a quarter, or by 0.04 × 10²¹ V/m² where it is small."]}, "run_times": {"this_property": ["Our DFT code, r²SCAN single point with electric field gradients (4 atoms, 16,250 k-points): 13 s on 16 vCPUs (AMD EPYC).", "Our DFT code, r²SCAN single point with electric field gradients (4 atoms, 6,084 k-points): 29 s on 4 vCPUs (Intel Xeon).", "Together these used 5.4 vCPU-minutes."]}}